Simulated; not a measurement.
{"material": "amorphous B₂Sr₂O₅ on 4H-SiC", "family": "amorphous insulators on GaN and silicon carbide", "design": {"channel": "4H-SiC", "host": "Sr", "guest": "B", "share": 0.5, "nitrogen": 0}, "what": "one cell of amorphous B₂Sr₂O₅", "formula": "Sr26B26O65", "method": "Quenched from the melt with the learned potential PET-MAD, which also gave the vibrations, and relaxed with its cell in r²SCAN (our DFT code). The gap with vibrations is from one snapshot, so its difference from the gap at rest is noisy. A gap is at Γ. It passes over one filled level for every 20 anions, and up to as many empty ones that are spread over fewer than ten atoms. The optical permittivity is from r²SCAN in VASP.", "check_against_measurements": {"summary": "Barriers for holes were compared with 18 photoemission values from three groups, mostly of simple oxides on GaN. A change of insulator within one group's values was 0.63 eV off, against 1.03 eV for predicting no change, but among the metal oxides alone it was hardly better than predicting no change. Barriers for electrons failed the same check (1.6 eV off, no better than no change), and oxynitrides, the interface's own dipole and the other properties are unchecked.", "properties": {"barrier for holes": {"bar": "missed, with an error in a change of 0.63 eV, where 0.5 was allowed and predicting no change gives 1.03", "least_change_taken_as_resolved": "0.65 eV"}}, "failed": {"barrier for electrons": "an error in a change of 1.63 eV, against a bar of 0.50 and 1.60 for predicting no change"}}, "known_limit": "Against 12 measured cases on GaN and SiC, ten of this method's conduction edges were within about 0.8 eV, as often high as low. MgO's was about 3 eV too low, and that of an oxide of Al and Ti 1.5 eV too high. So a change in the barrier for electrons between insulators was no better than predicting none.", "caveats": ["By our own rule, a cell is partly crystallised if its cations' strongest Bragg peak is over half a perfect crystal's. Glassy ones have 0.15 to 0.4 of it, and some lie between.", "The hybrid's gaps of these glasses can miss those of real films by about 2 eV either way. Silica's is 9.9 eV against a measured 8.9 (Afanas'ev and Stesmans, 2000), and MgO's barriers on GaN are 2.3 eV for holes and 0.1 for electrons, against a measured 1.2 and 2.8 (Supardan and colleagues, 2019)."], "quench_ps": 13.8, "partly_crystallised": false, "density_g_cm3": 3.256, "optical_permittivity_zz": 2.499, "gap_ev": {"r2scan": 3.97, "hse06": 4.994, "dielectric_dependent_pbe0": 7.141, "dielectric_dependent_pbe0_with_vibrations": 6.874}, "cations": {"B": {"anions_around": 2.923, "median_bond_angstrom": 1.377}, "Sr": {"anions_around": 6.846, "median_bond_angstrom": 2.576}}, "largest_force_left_ev_angstrom": 0.057, "structure_from_learned_potential": {"lattice_angstrom": [[12.492, 0.0, 0.0], [0.0, 12.492, 0.0], [0.0, 0.0, 12.492]], "sites_fractional": [["O", 0.7122, 0.5463, 0.8691], ["O", 0.4741, 0.445, 0.6735], ["Sr", 0.1033, 0.4889, 0.2854], ["O", 0.4202, 0.7682, 0.9848], ["B", 0.1031, 0.0351, 0.1443], ["B", 0.7116, 0.9165, 0.248], ["B", 0.679, 0.3786, 0.1726], ["B", 0.2498, 0.1071, 0.5393], ["O", 0.1948, 0.3155, 0.3844], ["Sr", 0.363, 0.3472, 0.5154], ["O", 0.4359, 0.6295, 0.8547], ["B", 0.5442, 0.6094, 0.1172], ["Sr", 0.1099, 0.0074, 0.3831], ["O", 0.2008, 0.4478, 0.5895], ["B", 0.6578, 0.3825, 0.4928], ["Sr", 0.368, 0.1051, 0.2609], ["B", 0.7567, 0.4675, 0.8049], ["O", 0.1294, 0.7137, 0.0133], ["O", 0.0902, 0.812, 0.6346], ["B", 0.7385, 0.3685, 0.3174], ["O", 0.4724, 0.7518, 0.6185], ["B", 0.0134, 0.3924, 0.039], ["O", 0.9376, 0.1635, 0.4234], ["B", 0.3899, 0.223, 0.9889], ["O", 0.9151, 0.1716, 0.748], ["O", 0.0853, 0.3667, 0.9605], ["B", 0.915, 0.1245, 0.8509], ["Sr", 0.8871, 0.2437, 0.1366], ["O", 0.8369, 0.8865, 0.7214], ["O", 0.9307, 0.6147, 0.2318], ["O", 0.876, 0.3139, 0.5245], ["O", 0.8114, 0.6585, 0.3887], ["O", 0.042, 0.4753, 0.4825], ["B", 0.872, 0.6384, 0.3096], ["O", 0.8436, 0.4946, 0.74], ["O", 0.306, 0.1731, 0.9381], ["O", 0.3946, 0.2204, 0.099], ["O", 0.1902, 0.0669, 0.2055], ["O", 0.7604, 0.9425, 0.3361], ["B", 0.6974, 0.0469, 0.1063], ["Sr", 0.1831, 0.2468, 0.0802], ["Sr", 0.9238, 0.9587, 0.0263], ["Sr", 0.4426, 0.9239, 0.5149], ["Sr", 0.5154, 0.7984, 0.7925], ["O", 0.6611, 0.727, 0.651], ["O", 0.4845, 0.9879, 0.7129], ["O", 0.597, 0.7901, 0.4816], ["O", 0.2038, 0.5708, 0.4433], ["Sr", 0.6696, 0.1348, 0.3545], ["O", 0.7717, 0.4264, 0.2186], ["Sr", 0.6561, 0.2181, 0.9487], ["B", 0.2558, 0.7924, 0.3796], ["Sr", 0.7757, 0.8691, 0.5217], ["O", 0.722, 0.3628, 0.8111], ["O", 0.0219, 0.1077, 0.1259], ["O", 0.6453, 0.454, 0.5798], ["O", 0.1411, 0.0954, 0.5599], ["O", 0.944, 0.9829, 0.4893], ["Sr", 0.7926, 0.557, 0.0578], ["B", 0.8731, 0.2578, 0.4339], ["O", 0.7479, 0.9446, 0.1424], ["Sr", 0.809, 0.6961, 0.7812], ["O", 0.7846, 0.0882, 0.5098], ["B", 0.74, 0.9089, 0.7657], ["O", 0.5294, 0.5661, 0.2152], ["O", 0.6387, 0.3234, 0.2621], ["O", 0.0356, 0.3734, 0.1456], ["O", 0.2939, 0.0462, 0.4572], ["Sr", 0.3323, 0.618, 0.5847], ["O", 0.6263, 0.2815, 0.4944], ["O", 0.4296, 0.913, 0.199], ["O", 0.4857, 0.5217, 0.5004], ["B", 0.8862, 0.0731, 0.4755], ["B", 0.0123, 0.7511, 0.6188], ["O", 0.9335, 0.72, 0.9625], ["O", 0.7272, 0.1361, 0.1583], ["B", 0.5325, 0.4772, 0.5894], ["O", 0.1901, 0.8208, 0.3086], ["O", 0.4621, 0.5856, 0.0387], ["O", 0.7128, 0.4337, 0.4079], ["O", 0.5188, 0.0041, 0.3429], ["Sr", 0.9393, 0.3469, 0.8362], ["B", 0.5811, 0.0364, 0.7318], ["B", 0.5783, 0.7516, 0.5837], ["Sr", 0.8613, 0.5142, 0.5448], ["B", 0.274, 0.3294, 0.3093], ["B", 0.0327, 0.7148, 0.9875], ["B", 0.1483, 0.5011, 0.5066], ["O", 0.9073, 0.4141, 0.0116], ["O", 0.6444, 0.3867, 0.0736], ["O", 0.6978, 0.8575, 0.8532], ["Sr", 0.5317, 0.4606, 0.8649], ["B", 0.5148, 0.9279, 0.2638], ["O", 0.975, 0.0346, 0.8657], ["O", 0.9288, 0.6949, 0.6062], ["Sr", 0.7397, 0.2177, 0.6572], ["O", 0.2566, 0.3856, 0.2163], ["O", 0.6291, 0.0393, 0.0247], ["O", 0.6312, 0.6662, 0.0866], ["Sr", 0.2617, 0.8361, 0.1112], ["O", 0.859, 0.1735, 0.9335], ["B", 0.4349, 0.663, 0.9573], ["Sr", 0.0077, 0.9963, 0.6818], ["O", 0.6763, 0.9815, 0.705], ["O", 0.8159, 0.2827, 0.3414], ["Sr", 0.5888, 0.8505, 0.045], ["Sr", 0.085, 0.2867, 0.5387], ["O", 0.5909, 0.1388, 0.7673], ["O", 0.0965, 0.9334, 0.1052], ["Sr", 0.448, 0.3924, 0.1718], ["Sr", 0.3935, 0.1634, 0.772], ["Sr", 0.6059, 0.6227, 0.3775], ["O", 0.3082, 0.1807, 0.5974], ["O", 0.3769, 0.2912, 0.3302], ["O", 0.4642, 0.2813, 0.928], ["O", 0.3256, 0.7752, 0.45], ["O", 0.6092, 0.8668, 0.2424]]}, "structure_after_r2scan": {"lattice_angstrom": [[12.327, 0.139, 0.19], [0.139, 11.945, 0.178], [0.19, 0.178, 12.472]], "sites_fractional": [["O", 0.7176, 0.5557, 0.87], ["O", 0.4693, 0.4351, 0.6819], ["Sr", 0.1118, 0.5267, 0.2579], ["O", 0.4065, 0.7727, 0.9892], ["B", 0.1105, 0.0087, 0.1636], ["B", 0.7203, 0.9041, 0.2467], ["B", 0.6794, 0.3871, 0.1679], ["B", 0.2498, 0.1175, 0.5396], ["O", 0.1969, 0.3574, 0.3689], ["Sr", 0.3637, 0.3701, 0.484], ["O", 0.4071, 0.6389, 0.8497], ["B", 0.5235, 0.6046, 0.1193], ["Sr", 0.1486, 0.9352, 0.4213], ["O", 0.1931, 0.4583, 0.5914], ["B", 0.6491, 0.3801, 0.4888], ["Sr", 0.3649, 0.0941, 0.2676], ["B", 0.7638, 0.4742, 0.8049], ["O", 0.1229, 0.6615, 0.0803], ["O", 0.1065, 0.8124, 0.6125], ["B", 0.732, 0.3775, 0.3134], ["O", 0.498, 0.7426, 0.6452], ["B", 0.0155, 0.4014, 0.0347], ["O", 0.9465, 0.1721, 0.4155], ["B", 0.3907, 0.2182, 0.9818], ["O", 0.9084, 0.1693, 0.7533], ["O", 0.092, 0.3755, 0.9567], ["B", 0.9183, 0.1163, 0.8554], ["Sr", 0.898, 0.2393, 0.1427], ["O", 0.8159, 0.9032, 0.716], ["O", 0.9211, 0.6372, 0.2183], ["O", 0.8786, 0.3286, 0.5141], ["O", 0.8052, 0.674, 0.3835], ["O", 0.0515, 0.5238, 0.4721], ["B", 0.865, 0.6576, 0.3009], ["O", 0.8531, 0.5015, 0.739], ["O", 0.3096, 0.1852, 0.9189], ["O", 0.3872, 0.1924, 0.0906], ["O", 0.1916, 0.019, 0.2367], ["O", 0.7711, 0.94, 0.3279], ["B", 0.702, 0.0411, 0.1043], ["Sr", 0.1838, 0.2435, 0.0729], ["Sr", 0.9349, 0.9531, 0.0353], ["Sr", 0.4411, 0.9134, 0.5196], ["Sr", 0.4768, 0.8374, 0.8032], ["O", 0.6922, 0.6946, 0.6261], ["O", 0.4517, 0.0225, 0.7035], ["O", 0.5962, 0.7845, 0.4846], ["O", 0.2382, 0.5929, 0.4619], ["Sr", 0.6721, 0.1314, 0.3528], ["O", 0.7642, 0.4442, 0.2162], ["Sr", 0.6654, 0.2194, 0.944], ["B", 0.2461, 0.7047, 0.417], ["Sr", 0.7808, 0.8638, 0.5121], ["O", 0.7259, 0.367, 0.8096], ["O", 0.0432, 0.0984, 0.1335], ["O", 0.646, 0.4363, 0.5875], ["O", 0.1432, 0.0911, 0.5659], ["O", 0.9563, 0.9776, 0.4788], ["Sr", 0.7949, 0.5703, 0.0547], ["B", 0.8763, 0.2668, 0.4267], ["O", 0.7494, 0.9296, 0.137], ["Sr", 0.8129, 0.706, 0.7783], ["O", 0.7951, 0.0903, 0.5054], ["B", 0.7128, 0.9123, 0.7559], ["O", 0.4865, 0.5647, 0.2149], ["O", 0.6375, 0.3261, 0.2568], ["O", 0.0346, 0.3849, 0.1423], ["O", 0.3057, 0.0536, 0.4646], ["Sr", 0.3451, 0.6176, 0.635], ["O", 0.6123, 0.2774, 0.485], ["O", 0.4382, 0.8916, 0.2126], ["O", 0.4917, 0.5292, 0.513], ["B", 0.8988, 0.0742, 0.4659], ["B", 0.0223, 0.7573, 0.6031], ["O", 0.9495, 0.723, 0.9894], ["O", 0.7344, 0.1304, 0.156], ["B", 0.5341, 0.471, 0.5983], ["O", 0.1953, 0.7314, 0.3248], ["O", 0.4583, 0.5805, 0.0267], ["O", 0.6994, 0.442, 0.4044], ["O", 0.5257, 0.9955, 0.3456], ["Sr", 0.9531, 0.348, 0.8321], ["B", 0.5569, 0.0506, 0.7186], ["B", 0.5962, 0.7358, 0.5871], ["Sr", 0.8467, 0.5344, 0.543], ["B", 0.273, 0.3461, 0.287], ["B", 0.0368, 0.6933, 0.0361], ["B", 0.1532, 0.5252, 0.5099], ["O", 0.9083, 0.4192, 0.0051], ["O", 0.6504, 0.3927, 0.0675], ["O", 0.6723, 0.8555, 0.8454], ["Sr", 0.5377, 0.4729, 0.8656], ["B", 0.5232, 0.912, 0.2739], ["O", 0.9801, 0.0204, 0.8637], ["O", 0.9306, 0.7134, 0.6], ["Sr", 0.7416, 0.2277, 0.6523], ["O", 0.258, 0.3948, 0.1881], ["O", 0.6313, 0.0385, 0.0258], ["O", 0.6187, 0.6571, 0.1012], ["Sr", 0.2641, 0.8061, 0.1511], ["O", 0.8707, 0.1663, 0.9444], ["B", 0.4179, 0.6655, 0.9538], ["Sr", 0.0004, 0.0004, 0.6762], ["O", 0.6365, 0.9691, 0.6884], ["O", 0.8139, 0.29, 0.3368], ["Sr", 0.5781, 0.8486, 0.0519], ["Sr", 0.0916, 0.2951, 0.522], ["O", 0.588, 0.1487, 0.7588], ["O", 0.0987, 0.9069, 0.1172], ["Sr", 0.4498, 0.3765, 0.1419], ["Sr", 0.3935, 0.223, 0.7498], ["Sr", 0.5943, 0.6364, 0.3563], ["O", 0.2909, 0.2127, 0.5819], ["O", 0.3719, 0.2927, 0.3093], ["O", 0.4697, 0.2924, 0.9396], ["O", 0.3038, 0.7763, 0.4751], ["O", 0.6203, 0.8461, 0.2527]]}, "run_times": ["r²SCAN and HSE06 on the channel's crystal in our DFT code (8 atoms): 8 s on 16 vCPUs (Intel Xeon).", "melt, quench and vibrations of the glass with PET-MAD, 6 runs (117 atoms): 2,378 to 2,568 s each on 4 vCPUs (AMD EPYC).", "r²SCAN relaxation of the glass in our DFT code, 6 runs (117 atoms): 240 to 799 s each on 16 vCPUs (AMD EPYC, Intel Xeon).", "levels of the glass in our DFT code, once with HSE06 and twice with dielectric-dependent PBE0, 6 runs (117 atoms): 255 to 711 s each on 16 vCPUs (AMD EPYC, Intel Xeon).", "melt and quench of the insulator on the channel with PET-MAD, 10 runs (288 atoms): 840 to 2,467 s each on 16 vCPUs (AMD EPYC, Intel Xeon).", "r²SCAN relaxation of the stack in our DFT code, 10 runs (384 atoms): 297 to 663 s each on 16 vCPUs (AMD EPYC, Intel Xeon)."]}